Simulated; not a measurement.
{"formula": "MoPd", "space_group": "Pmma", "property": "electric field gradients and quadrupole couplings", "method": {"name": "r²SCAN", "program": "our DFT code", "known_error": "In our tests on 74 crystals, 83 quadrupole couplings of various elements lay typically 10% from the measured ones, and within 25% four times in five, though small ones can be far off."}, "notes": ["The gradients are for atoms at rest. Vzz is the tensor's principal value of largest size. A coupling is the size of eQVzz/h, for the isotope's tabulated quadrupole moment Q (Stone, IAEA, INDC(NDS)-0833, 2021).", "The gradient at Pd is what is left of large parts that cancel. In our repeats of gradients over 0.3 × 10²¹ V/m² that passed our other checks, our DFT code's and VASP's sizes differed by over a quarter at 3 of 36 sites of Pd and 12 of 55 of Pt."], "caution": "Some of these results are doubtful; see the notes after them.", "values": {"sites": {"Mo": {"Vzz_1e21_V_per_m2": -5.7, "asymmetry": 0.55, "Vzz_axis": "along a", "isotope": "95Mo", "quadrupole_coupling_size_MHz": 3.03, "highest_NQR_line_MHz": 0.863}, "Pd": {"Vzz_1e21_V_per_m2": 1.08, "asymmetry": 0.19, "isotope": "105Pd", "quadrupole_coupling_size_MHz": 17.2, "highest_NQR_line_MHz": 5.13}}}, "structure": {"cell": {"a": 4.454, "b": 2.716, "c": 4.95}, "sites": [["Mo", "2e", 0.25, 0, 0.1579], ["Pd", "2f", 0.25, 0.5, 0.6583]], "relaxed_in": "r²SCAN", "starting_structure": "a calculated one from the Alexandria database"}, "ground_state": {"method": "r²SCAN", "program": "our DFT code", "energy_above_hull_meV_per_atom": 73, "magnetic_order": "none"}, "notes_on_the_results": {"notes": ["By Löwdin's projections, Mo's d orbitals hold 5.26 electrons, and dxy + dx²−y² − (dxz + dyz)/2 − dz² is −0.08, with z along the axis of Vzz. These counts move charge from anions to cations, so they compare only between sites with like neighbours, and to about 0.03 electron. A positive imbalance makes Vzz more positive, but uneven p orbitals, which aren't counted, often outweigh it.", "At Pd, a coarser mesh of k-points may change the gradient by up to a quarter, or by 0.04 × 10²¹ V/m² where it is small."]}, "run_times": {"this_property": ["Our DFT code, r²SCAN single point with electric field gradients, 2 runs (4 atoms): 14 s (6,552 k-points) and 25 s (16,704 k-points) on 16 vCPUs (AMD EPYC).", "Our DFT code, r²SCAN single point (4 atoms, 3,520 k-points): 18 s on 4 vCPUs (AMD EPYC).", "Together these used 12 vCPU-minutes."]}}